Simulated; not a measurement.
{"formula": "LaMg4", "space_group": "I4/m", "property": "Bader charges", "method": {"name": "r²SCAN, with Bader's analysis of the density", "program": "our DFT code", "known_error": "In our tests on over 100 crystals, our DFT code's and VASP's mean charges of an element differed by 0.01 e in the median, and by about 0.3 e at most, in perchlorates, where our DFT code's match a calculation with all the electrons."}, "notes": ["A Bader charge is not an oxidation state: in a salt it's usually smaller, and in an alloy it also counts how the atoms share the space.", "Our own script averages the atoms' charges, and gives any maximum of the density on a bond between two like atoms of a non-metal or metalloid to those atoms.", "Electrons between the atoms, as in an electride, count as an atom's unless the density has a maximum there."], "values": {"mean_charges_e": {"La": 0.74, "Mg": -0.18}, "mean_basin_volumes_Å3": {"La": 31.6, "Mg": 25.0}}, "structure": {"cell": {"a": 7.094, "c": 5.225}, "sites": [["La", "2a", 0, 0, 0], ["Mg", "8h", 0.1976, 0.4615, 0]], "relaxed_in": "r²SCAN", "starting_structure": "a calculated one from the Alexandria database"}, "ground_state": {"method": "r²SCAN", "program": "our DFT code", "energy_above_hull_meV_per_atom": 66, "magnetic_order": "none"}, "run_times": {"this_property": ["Our DFT code, r²SCAN single point with Bader charges (5 atoms, 720 k-points): 14 s on 4 vCPUs (Intel Xeon)."]}}